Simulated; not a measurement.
{"formula": "Rb3PbMn2F9", "space_group": "P-3m1", "property": "refractive index and optical absorption", "method": {"name": "r²SCAN+U by independent particles, moved to HSE06's gap, without excitons, local fields, phonons or spin–orbit coupling", "program": "dft", "known_error": "We have no test on magnets, and in our tests on 54 other crystals with direct gaps over 1.2 eV, it missed the refractive index measured below the gap by 3% on average."}, "notes": ["In a magnet one shift for all transitions is crude, and those within an ion's own shell, which colour many such crystals, are missing. If p, d or f levels of Pb form a band edge, spin–orbit coupling mixes them, which can brighten a weak or forbidden transition, though not one that parity forbids.", "Spin–orbit coupling, which is left out, narrows the band gap by an estimated 0.60 eV, and may move the onsets by as much.", "The onsets share the error of HSE06's gap. In our tests on 44 magnetic insulators of 3d metals, HSE06 missed the measured gap, mostly an edge of absorption, by 0.7 eV on average, and was usually too wide.", "The remaining notes are on the crystal's structure and ground state.", "In our tests on five chlorides and bromides, the gap in r²SCAN with a U was up to 1.5 eV too narrow. We have tested no fluoride, whose gap may be several eV too narrow.", "With spin–orbit coupling a gap in r²SCAN+U is usually too narrow, so it needn't be nearer the real one than the gap without.", "r²SCAN+U can choose the wrong magnetic order, or give one to a crystal that really has none."], "values": {"refractive_index_at_long_wavelengths": 1.56, "electronic_permittivity": 2.45, "refractive_index_at_589_nm": 1.58, "refractive_index_at_589_nm_by_polarisation": {"across c": 1.58, "along c": 1.59}, "birefringence_at_long_wavelengths": 0.003, "birefringence_at_589_nm": 0.002, "abbe_number": 43, "onset_of_direct_absorption_at_1_per_μm_eV": 5.22, "onset_above_band_gap_eV": 0.17, "onset_of_direct_absorption_at_10_per_μm_eV": 5.24, "direct_absorption_at_589_nm_per_μm": 0, "efficiency_of_an_ideal_solar_cell_0.5_μm_thick_by_direct_absorption_percent": 0.0}, "structure": {"cell": {"a": 6.203, "c": 7.767}, "sites": [["Rb", "1a", 0, 0, 0], ["Rb", "2d", "1/3", "2/3", 0.3163], ["Pb", "1b", 0, 0, 0.5], ["Mn", "2d", "1/3", "2/3", 0.8492], ["F", "3e", 0.5, 0, 0], ["F", "6i", 0.1761, 0.8239, 0.6898]], "relaxed_in": "r²SCAN+U (U = 1.7 eV on Mn)", "starting_structure": "a calculated one from the Alexandria database"}, "ground_state": {"method": "r²SCAN+U", "program": "dft", "energy_above_hull_meV_per_atom": 25, "magnetic_order": "antiferromagnetic"}, "notes_on_the_results": {"notes": ["Every transition is moved up by 0.92 eV, which makes the least direct gap 5.22 eV, as in HSE06. The band gap in HSE06 is 5.05 eV, and without phonons nothing is absorbed between the two.", "The transition across r²SCAN+U's least direct gap, at M, is weak: its Kane energy 2|p|²/m is 0.69 eV, as a mean over polarisations (0.98 across c and 0.13 along c). The first transition at that point whose mean Kane energy is 1 eV or more lies 1.92 eV higher. But absorption is strong just above that gap, so the transition across the least direct gap doesn't describe the edge.", "Up to 12 eV, the mean ε₂, smoothed by 0.1 eV, has 6 peaks, of which the lowest in energy and the most prominent are 1.2 at 5.3 eV, 2.0 at 7.3 eV, 1.7 at 7.8 eV and 2.2 at 10.2 eV."]}, "run_times": {"this_property": ["HSE06 single point with band energies (15 atoms, 18 k-points, bands at 3 k-points, spin-polarised): 74 s on 16 vCPUs (Intel Xeon).", "r²SCAN+U single point with independent-particle optics (15 atoms, 144 k-points, 130 bands, k·p interpolation between the k-points, spin-polarised): 75 s on 4 vCPUs (AMD EPYC).", "r²SCAN+U single point with independent-particle optics (15 atoms, 144 k-points, 1 k-point for the optics, 39 empty bands, spin-polarised): 2.7 min on 4 vCPUs (Intel Xeon).", "Together these used 36 vCPU-minutes."]}}